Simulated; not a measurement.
{"formula": "Sc5Zr3", "space_group": "Cmmm", "property": "orbital make-up of the electronic states", "method": {"name": "r²SCAN, with Löwdin's projections of the states", "program": "our DFT code", "known_error": "In our tests on 61 crystals, our DFT code and VASP agreed within 0.05 eV on a centre and 1 point on a share nine times in ten, but another choice of orbitals often changes a share by 10 to 60% of itself, and typically moves a centre by 0.1 eV, or by 0.3 for an early metal's d and 0.7 for a metal's p."}, "notes": ["Our DFT code projects the states on free atoms' orbitals, made orthogonal by Löwdin's method, and our own script averages over energy, so counts and shares are approximate.", "A shell's centre is the mean energy of the middle 80% of its filled states, over all its element's atoms, and its marks are the means around their 10% and 90% points. Its count includes its share of the bonds, so a formally empty shell has one too.", "Energies are from the Fermi level, and states are counted down to −17 eV. A shell may have gaps between its marks, so its centre is a mean and needn't be a level. Weight in a distant band can pull a mark far out, and the centre too.", "Densities of states are of both spins, and are converged to about 5%, except beside narrow peaks and in dips. Those at the Fermi level are averaged over about 0.1 eV, so beside a steep edge they take in its tail.", "The rest of the states lies in shells that aren't named, such as most elements' outer s, or in no orbital, as between the atoms. Most metals' empty p shells aren't projected on, so their neighbours' counts and shares take in part of that weight.", "The d shell of Sc is wide enough to take in part of the neighbours' states, so its weight in the filled states and at the Fermi level can be too high."], "values": {"filled_shells": {"Sc 3d": {"electrons_per_atom": 1.8, "centre_eV": -0.95, "lower_mark_eV": -2.1, "upper_mark_eV": -0.2}, "Zr 4d": {"electrons_per_atom": 3.3, "centre_eV": -1.04, "lower_mark_eV": -2.2, "upper_mark_eV": -0.2}}, "states_at_the_fermi_level_per_eV_per_atom": 1.3, "mean_states_per_eV_per_atom_in_ranges_from_the_fermi_level": {"−1.5 to 0 eV": 1.29, "−0.3 to 0 eV": 1.56, "0 to 0.3 eV": 1.25, "0 to 1.5 eV": 1.42}, "shares_at_the_fermi_level_percent": {"Sc 3d": 44, "Zr 4d": 36, "the rest": 20}, "states_at_the_fermi_level_per_eV_per_atom_of_its_element": {"Sc 3d": 0.91, "Zr 4d": 1.26}}, "structure": {"cell": {"a": 9.143, "b": 9.206, "c": 4.558}, "sites": [["Sc", "2a", 0, 0, 0], ["Sc", "4e", 0.25, 0.25, 0], ["Sc", "4j", 0, 0.2533, 0.5], ["Zr", "2b", 0.5, 0, 0], ["Zr", "4h", 0.2602, 0, 0.5]], "relaxed_in": "r²SCAN", "starting_structure": "a calculated one from the Alexandria database"}, "ground_state": {"method": "r²SCAN", "program": "our DFT code", "energy_above_hull_meV_per_atom": 74, "magnetic_order": "none"}, "notes_on_the_results": {"notes": ["Within 1.5 eV of the Fermi level the density of states, per eV and atom and averaged over about 0.1 eV, is highest (1.67) at +0.85 eV. Within 1.5 eV of the Fermi level it is lowest (0.84) at −1.35 eV.", "The remaining notes are on the crystal's structure and ground state.", "Another structure of this formula, one from Alexandria in space group Pmm2, lies 57 meV per atom below the crystal."]}, "run_times": {"this_property": ["Our DFT code, r²SCAN single point with density of states (8 atoms, 288 k-points, 1,500-point k-mesh for the density of states): 24 s on 16 vCPUs (AMD EPYC)."]}}